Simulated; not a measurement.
{"formula": "Sc4Ni13C4", "space_group": "Cmmm", "property": "orbital make-up of the electronic states", "method": {"name": "r²SCAN, with Löwdin's projections of the states", "program": "our DFT code", "known_error": "In our tests on 61 crystals, our DFT code and VASP agreed within 0.05 eV on a centre and 1 point on a share nine times in ten, but another choice of orbitals often changes a share by 10 to 60% of itself, and typically moves a centre by 0.1 eV, or by 0.3 for an early metal's d and 0.7 for a metal's p."}, "notes": ["Our DFT code projects the states on free atoms' orbitals, made orthogonal by Löwdin's method, and our own script averages over energy, so counts and shares are approximate.", "A shell's centre is the mean energy of the middle 80% of its filled states, over all its element's atoms, and its marks are the means around their 10% and 90% points. Its count includes its share of the bonds, so a formally empty shell has one too.", "Energies are from the Fermi level, and states are counted down to −12 eV, or −17 for Sc 3d and C 2p. A shell may have gaps between its marks, so its centre is a mean and needn't be a level. Weight in a distant band can pull a mark far out, and the centre too.", "Densities of states are of both spins, and are converged to about 5%, except beside narrow peaks and in dips. Those at the Fermi level are averaged over about 0.1 eV, so beside a steep edge they take in its tail.", "The rest of the states lies in shells that aren't named, such as most elements' outer s, or in no orbital, as between the atoms. Most metals' empty p shells aren't projected on, so their neighbours' counts and shares take in part of that weight.", "The d shell of Sc is wide enough to take in part of the neighbours' states, so its weight in the filled states and at the Fermi level can be too high."], "values": {"filled_shells": {"Sc 3d": {"electrons_per_atom": 1.8, "centre_eV": -2.51, "lower_mark_eV": -5.2, "upper_mark_eV": -0.6}, "Ni 3d": {"electrons_per_atom": 8.8, "centre_eV": -2.25, "lower_mark_eV": -4.1, "upper_mark_eV": -0.8}, "C 2p": {"electrons_per_atom": 3.5, "centre_eV": -5.84, "lower_mark_eV": -8.2, "upper_mark_eV": -2.1}}, "states_at_the_fermi_level_per_eV_per_atom": 0.48, "mean_states_per_eV_per_atom_in_ranges_from_the_fermi_level": {"−1.5 to 0 eV": 1.2, "−0.3 to 0 eV": 0.52, "0 to 0.3 eV": 0.52, "0 to 1.5 eV": 0.5}, "shares_at_the_fermi_level_percent": {"Ni 3d": 65, "Sc 3d": 13, "C 2p": 8, "the rest": 14}, "states_at_the_fermi_level_per_eV_per_atom_of_its_element": {"Sc 3d": 0.32, "Ni 3d": 0.5, "C 2p": 0.21}}, "structure": {"cell": {"a": 11.384, "b": 11.706, "c": 3.738}, "sites": [["Sc", "4g", 0.1502, 0, 0], ["Sc", "4i", 0, 0.3171, 0], ["Ni", "2c", 0.5, 0, 0.5], ["Ni", "4e", 0.25, 0.25, 0], ["Ni", "4g", 0.3745, 0, 0], ["Ni", "8q", 0.1057, 0.1793, 0.5], ["Ni", "8q", 0.1838, 0.3927, 0.5], ["C", "4f", 0.25, 0.25, 0.5], ["C", "4j", 0, 0.0575, 0.5]], "relaxed_in": "r²SCAN", "starting_structure": "a calculated one from the Alexandria database"}, "ground_state": {"method": "r²SCAN", "program": "our DFT code", "energy_above_hull_meV_per_atom": 0, "magnetic_order": "none"}, "notes_on_the_results": {"notes": ["Within 1.5 eV of the Fermi level the density of states, per eV and atom and averaged over about 0.1 eV, is highest (2.05) at −1.45 eV. Within 1.5 eV of the Fermi level it is lowest (0.40) at +0.60 eV."]}, "run_times": {"this_property": ["Our DFT code, r²SCAN single point with density of states (21 atoms, 250 k-points, 1,152-point k-mesh for the density of states): 2.0 min on 16 vCPUs (Intel Xeon)."]}}